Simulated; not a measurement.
{"formula": "Th2O(PO4)2", "space_group": "Cmce", "property": "electric field gradients and quadrupole couplings", "method": {"name": "r²SCAN", "program": "dft", "known_error": "In our tests on 74 crystals, 83 quadrupole couplings of various elements lay typically 10% from the measured ones, and within 25% four times in five, though small ones can be far off."}, "notes": ["The gradients are for atoms at rest. Vzz is the tensor's principal value of largest size. A coupling is the size of eQVzz/h, for the isotope's tabulated quadrupole moment Q (Stone, IAEA, INDC(NDS)-0833, 2021). A site's number counts its element's sites in the structure's order.", "Spin–orbit coupling is left out, which can move the gradients at and beside Th. In our tests it moved some heavy elements' by next to nothing, and Bi's in Bi₂Se₃ by over half.", "We haven't compared a gradient at Th with measurement, so the known error doesn't cover it.", "The remaining notes are on the crystal's structure and ground state.", "The gap in r²SCAN is typically 20 to 30% too narrow, by our tests."], "values": {"sites": {"Th": {"Vzz_1e21_V_per_m2": -25.0, "asymmetry": 0.16, "isotope": "229Th", "quadrupole_coupling_size_MHz": 1879, "highest_NQR_line_MHz": 561}, "P": {"Vzz_1e21_V_per_m2": 2.16, "asymmetry": 0.63}, "O1": {"Vzz_1e21_V_per_m2": -1.86, "asymmetry": 0.47, "Vzz_axis": "towards a neighbouring Th", "isotope": "17O", "quadrupole_coupling_size_MHz": 1.15, "highest_NQR_line_MHz": 0.332}, "O2": {"Vzz_1e21_V_per_m2": 8.84, "asymmetry": 0.17, "Vzz_axis": "towards a neighbouring P", "isotope": "17O", "quadrupole_coupling_size_MHz": 5.47, "highest_NQR_line_MHz": 1.63}, "O3": {"Vzz_1e21_V_per_m2": 8.82, "asymmetry": 0.17, "Vzz_axis": "towards a neighbouring P", "isotope": "17O", "quadrupole_coupling_size_MHz": 5.46, "highest_NQR_line_MHz": 1.63}, "O4": {"Vzz_1e21_V_per_m2": 8.5, "asymmetry": 0.33, "Vzz_axis": "towards a neighbouring P", "isotope": "17O", "quadrupole_coupling_size_MHz": 5.26, "highest_NQR_line_MHz": 1.55}}}, "structure": {"cell": {"a": 7.219, "b": 9.266, "c": 12.915}, "sites": [["Th", "8f", 0, 0.2072, 0.0725], ["P", "8f", 0, 0.1104, 0.3595], ["O", "4a", 0, 0, 0], ["O", "8f", 0, 0.0519, 0.6236], ["O", "8f", 0, 0.1462, 0.2448], ["O", "16g", 0.167, 0.1822, 0.416]], "relaxed_in": "r²SCAN", "starting_structure": "a calculated one from the Materials Project"}, "ground_state": {"method": "r²SCAN", "program": "dft", "energy_above_hull_meV_per_atom": 9, "magnetic_order": "none"}, "notes_on_the_results": {"notes": ["By Löwdin's projections, O2's p orbital along the axis of Vzz holds 1.53 electrons, and the two across it 1.77 each on average; O3's p orbital along the axis of Vzz holds 1.53 electrons, and the two across it 1.77 each on average; O4's p orbital along the axis of Vzz holds 1.54 electrons, and the two across it 1.75 each on average. These counts move charge from anions to cations, so they compare only between sites with like neighbours, and to about 0.03 electron. In our tests such counts followed large changes of a gradient, but not always those of about 10%."]}, "run_times": {"this_property": ["r²SCAN single point with electric field gradients (26 atoms, 100 k-points): 10 s on 16 vCPUs (AMD EPYC).", "r²SCAN single point (26 atoms, 100 k-points): 16 s on 16 vCPUs (AMD EPYC).", "Together these used 6.9 vCPU-minutes."]}}